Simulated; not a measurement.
{"formula": "ScZrPd2", "space_group": "Cmcm", "property": "orbital make-up of the electronic states", "method": {"name": "r²SCAN, with Löwdin's projections of the states", "program": "our DFT code", "known_error": "In our tests on 61 crystals, our DFT code and VASP agreed within 0.05 eV on a centre and 1 point on a share nine times in ten, but another choice of orbitals often changes a share by 10 to 60% of itself, and typically moves a centre by 0.1 eV, or by 0.3 for an early metal's d and 0.7 for a metal's p."}, "notes": ["Our DFT code projects the states on free atoms' orbitals, made orthogonal by Löwdin's method, and our own script averages over energy, so counts and shares are approximate.", "A shell's centre is the mean energy of the middle 80% of its filled states, over all its element's atoms, and its marks are the means around their 10% and 90% points. Its count includes its share of the bonds, so a formally empty shell has one too.", "Energies are from the Fermi level, and states are counted down to −12 eV, or −17 for Sc 3d and Zr 4d. A shell may have gaps between its marks, so its centre is a mean and needn't be a level. Weight in a distant band can pull a mark far out, and the centre too.", "Densities of states are of both spins, and are converged to about 5%, except beside narrow peaks and in dips. Those at the Fermi level are averaged over about 0.1 eV, so beside a steep edge they take in its tail.", "The rest of the states lies in shells that aren't named, such as most elements' outer s, or in no orbital, as between the atoms. Most metals' empty p shells aren't projected on, so their neighbours' counts and shares take in part of that weight.", "The d shell of Sc is wide enough to take in part of the neighbours' states, so its weight in the filled states and at the Fermi level can be too high."], "structure": {"cell": {"a": 3.347, "b": 19.476, "c": 4.527}, "sites": [["Sc", "4c", 0, 0.0572, 0.25], ["Zr", "4c", 0, 0.8076, 0.25], ["Pd", "4c", 0, 0.4335, 0.25], ["Pd", "4c", 0, 0.6689, 0.25]], "relaxed_in": "r²SCAN", "starting_structure": "a calculated one from the Alexandria database"}, "values": {"filled_shells": {"Sc 3d": {"electrons_per_atom": 1.7, "centre_eV": -2.5, "lower_mark_eV": -4.7, "upper_mark_eV": -0.3}, "Zr 4d": {"electrons_per_atom": 2.9, "centre_eV": -2.42, "lower_mark_eV": -4.9, "upper_mark_eV": -0.3}, "Pd 4d": {"electrons_per_atom": 9.2, "centre_eV": -3.91, "lower_mark_eV": -4.9, "upper_mark_eV": -2.7}}, "states_at_the_fermi_level_per_eV_per_atom": 0.71, "mean_states_per_eV_per_atom_in_ranges_from_the_fermi_level": {"−1.5 to 0 eV": 0.52, "−0.3 to 0 eV": 0.6, "0 to 0.3 eV": 0.9, "0 to 1.5 eV": 1.09}, "shares_at_the_fermi_level_percent": {"Zr 4d": 39, "Sc 3d": 23, "Pd 4d": 16, "the rest": 22}, "states_at_the_fermi_level_per_eV_per_atom_of_its_element": {"Sc 3d": 0.66, "Zr 4d": 1.12, "Pd 4d": 0.23}}, "ground_state": {"method": "r²SCAN", "program": "our DFT code", "energy_above_hull_meV_per_atom": 25, "magnetic_order": "none"}, "notes_on_the_results": {"notes": ["Within 1.5 eV of the Fermi level the density of states, per eV and atom and averaged over about 0.1 eV, is highest (1.43) at +0.90 eV. Within 1.5 eV of the Fermi level it is lowest (0.36) at −1.20 eV."]}, "run_times": {"this_property": ["Our DFT code, r²SCAN single point with density of states (8 atoms, 968 k-points, 6,000-point k-mesh for the density of states): 49 s on 16 vCPUs (AMD EPYC)."]}}